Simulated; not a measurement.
{"formula": "AsS2", "space_group": "P-1", "property": "orbital make-up of the electronic states", "method": {"name": "r²SCAN+rVV10, with Löwdin's projections of the states", "program": "our DFT code", "known_error": "In our tests on 61 crystals, our DFT code and VASP agreed within 0.05 eV on a centre and 1 point on a share nine times in ten, but another choice of orbitals often changes a share by 10 to 60% of itself, and typically moves a centre by 0.1 eV, or by 0.3 for an early metal's d and 0.7 for a metal's p."}, "notes": ["Our DFT code projects the states on free atoms' orbitals, made orthogonal by Löwdin's method, and our own script averages over energy, so counts and shares are approximate.", "A shell's centre is the mean energy of the middle 80% of its filled states, over all its element's atoms, and its marks are the means around their 10% and 90% points. Its count includes its share of the bonds, so a formally empty shell has one too.", "Energies are from the valence-band top, and states are counted down to −17 eV. A shell may have gaps between its marks, so its centre is a mean and needn't be a level. Weight in a distant band can pull a mark far out, and the centre too.", "The shares of the highest filled and the lowest empty state are means over any states that are degenerate with them. Those within 0.3 eV can differ, since a flatter band nearby can outweigh that state.", "The rest of the states lies in shells that aren't named, such as most elements' outer s, or in no orbital, as between the atoms.", "The remaining notes are on the crystal's structure and ground state.", "The gap in r²SCAN+rVV10 is typically 20 to 30% too narrow, by our tests."], "caution": "The crystal's structure or ground state is in some doubt; see the notes after the results.", "values": {"filled_shells": {"As 4s": {"electrons_per_atom": 1.8, "centre_eV": -10.07, "lower_mark_eV": -15.4, "upper_mark_eV": -2.1}, "As 4p": {"electrons_per_atom": 2.7, "centre_eV": null, "lower_mark_eV": null, "upper_mark_eV": -1.4}, "S 3p": {"electrons_per_atom": 4.3, "centre_eV": -3.0, "lower_mark_eV": -7.3, "upper_mark_eV": -0.6}}, "shares_within_0.3_eV_of_the_valence_band_top_percent": {"S 3p": 89, "As 4p": 5, "As 4s": 3, "the rest": 2}, "shares_within_0.3_eV_of_the_conduction_band_bottom_percent": {"As 4p": 52, "S 3p": 32, "As 4s": 4, "the rest": 12}, "shares_of_the_highest_filled_state_percent": {"S 3p": 90, "As 4s": 4, "As 4p": 4, "the rest": 2}, "shares_of_the_lowest_empty_state_percent": {"As 4p": 62, "S 3p": 24, "As 4s": 1, "the rest": 14}}, "structure": {"cell": {"a": 3.878, "b": 5.65, "c": 7.351, "alpha": 68.69, "beta": 75.16, "gamma": 83.05}, "sites": [["As", "2i", 0.2328, 0.427, 0.2235], ["S", "2i", 0.2674, 0.7641, 0.9393], ["S", "2i", 0.4727, 0.3548, 0.6394]], "relaxed_in": "r²SCAN+rVV10", "starting_structure": "a calculated one from the Alexandria database"}, "ground_state": {"method": "r²SCAN+rVV10", "program": "our DFT code", "energy_above_hull_meV_per_atom": 78, "magnetic_order": "none"}, "notes_on_the_results": {"notes": ["Part of As 4p lies far down, among the s bands, which pull its lower mark down to −12.3 eV, and can pull its centre too, which comes out at −4.59 eV, so neither is given as a value.", "The remaining notes are on the crystal's structure and ground state.", "Another structure of this formula, one from OQMD in space group C2, whose strongest bonds, judged by their lengths, form layers, lies 62 meV per atom below the crystal.", "Another structure of this formula, one from the Materials Project in space group P2_1, lies 59 meV per atom below the crystal."]}, "run_times": {"this_property": ["Our DFT code, r²SCAN+rVV10 single point with density of states (6 atoms, 140 k-points, 1,485-point k-mesh for the density of states): 19 s on 16 vCPUs (AMD EPYC)."]}}